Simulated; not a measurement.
{"material": "VRh₃ on diamond(001)", "family": "contacts to diamond", "design": {"semiconductor": "diamond", "face": "(001)", "contact": "VRh3", "termination": null}, "name": "VRh₃ on diamond(001)", "semiconductor": "diamond", "semiconductor_face": "(001)", "contact": "VRh3", "contact_structure": "relaxed from COD 1523066", "contact_space_group": "Pm-3m", "spin": "none, so any magnetic order is left out", "terminating_element": null, "segregated_element": null, "method": "Periodic cells of alternating semiconductor and contact, each with two interfaces and its own orientation of the contact, which takes the strain. The learned potential PET-MAD chose each cell's endings and arrangement. Our DFT code then relaxed all but the semiconductor's middle in r²SCAN (PAW, 480 eV). A barrier joins r²SCAN's Fermi level to the bulk's HSE06 band edges through the electrostatic potential in that middle, with spin–orbit coupling in the valence edge. It and the interface energy are means of the cell's two interfaces. The interface energy is against the bulk semiconductor and the strained contact, whose strain energy is the learned potential's, at the chemical potentials given, which are in the middle of any range that is left free, and against the pure element for any added atoms. That with no reservoir has each cell at the potentials that favour it least, of those that the two crystals allow. A relaxation has settled once its forces are under 0.12 eV/Å and the next step promises under 0.03 eV, or once they are under 0.35 eV/Å and two steps have gained under 0.03 eV.", "check_against_measurements": {"summary": "This method failed its comparison with measurements on such contacts. Against published hole barriers of 38 contacts on bare or terminated diamond, it was 0.62 eV off (root mean square), and 0.31 eV too high on average. The difference between two contacts or terminations was 0.66 eV off, which ties with the 0.67 eV of predicting none. Compounds and interface energies are unchecked. That comparison came before terminated faces were made to keep their order, and a rerun of most of those cases was no better. The calculated gap is 5.30 eV, against a measured 5.47 (as quoted by Baumann and Nemanich, Journal of Applied Physics 83, 2072, 1998). So these values are this method's, and aren't known to be a real contact's.", "properties": {}}, "notes": ["every interface is clean and at 0 K; the search lets the outer 3 to 4 Å of each crystal mix, which for a reactive metal can take up most or all of the contact, as that may be only 11 Å thick", "the search is short and can miss the lowest arrangement, and the barriers have no image lowering or band bending", "the k-mesh is shifted to leave out the zone's centre, so states at a band's very edge aren't sampled; a negative barrier means that the Fermi level lies in the band, and its size is rough", "VASP supplied the band edges' small steps from the k-mesh to the true extrema, and the spin–orbit shift"], "electron_barrier_eV": 4.2, "hole_barrier_eV": 1.1, "hse06_band_gap_eV": 5.3, "interface_energy_J_per_m2": 3.96, "interface_energy_with_no_reservoir_J_per_m2": 4.26, "values_are": "means over the cells", "cells_without_a_result": 0, "barrier_standard_error_eV": 0.1, "barrier_standard_error_is": "from the 0.14 eV by which such a contact's cells usually scatter", "chemical_potentials_against_the_elements_eV": {"C": 0.0, "V": -0.83, "Rh": -0.28}, "cells": [{"contact_face": "(100)", "contact_strains_percent": [0.1, 0.1], "area_angstrom2": 57.1, "formula": "C190Rh40V16", "electron_barrier_eV": 4.12, "hole_barrier_eV": 1.18, "interface_energy_J_per_m2": 4.18, "rough_electron_barriers_at_the_semiconductors_upper_and_lower_faces_from_the_field_in_its_middle_eV": [4.2, 4.04], "k_mesh": [4, 4, 1], "largest_force_eV_per_angstrom": 0.264, "relaxation_settled": true, "thickest_mixed_layer_angstrom": 0.0, "contact_atoms": 56, "contact_atoms_over_3.6_angstrom_from_the_semiconductors": 35, "structure_from_the_learned_potential": {"lattice_angstrom": [[7.553, 0.0, 0.0], [0.0, 7.553, 0.0], [1.258, -2.568, 32.463]], "species": ["Rh", "Rh", "Rh", "Rh", "Rh", "Rh", "Rh", "Rh", "V", "V", "V", "V", "Rh", "Rh", "Rh", "Rh", "C", "C", "C", "C", "C", "C", "C", "C", "C", "C", "C", "C", "C", "C", "C", "C", "C", "C", "C", "C", "C", "C", "C", "C", "C", "C", "C", "C", "C", "C", "C", "C", "C", "C", "C", "C", "C", "C", "C", "C", "C", "C", "C", "C", "C", "C", "C", "C", "C", "C", "C", "C", "C", "C", "C", "C", "C", "C", "C", "C", "C", "C", "C", "C", "C", "C", "C", "C", "C", "C", "C", "C", "C", "C", "C", "C", "C", "C", "C", "C", "C", "C", "C", "C", "C", "C", "C", "C", "C", "C", "C", "C", "C", "C", "C", "C", "C", "C", "C", "C", "C", "C", "C", "C", "C", "C", "C", "C", "C", "C", "C", "C", "C", "C", "C", "C", "C", "C", "C", "C", "C", "C", "C", "C", "C", "C", "C", "C", "C", "C", "C", "C", "C", "C", "C", "C", "C", "C", "C", "C", "C", "C", "C", "C", "C", "C", "C", "C", "C", "C", "C", "C", "C", "C", "C", "C", "C", "C", "C", "C", "C", "C", "C", "C", "C", "C", "C", "C", "C", "C", "C", "C", "C", "C", "C", "C", "C", "C", "C", "C", "C", "C", "C", "C", "C", "C", "C", "C", "C", "C", "Rh", "Rh", "Rh", "Rh", "V", "V", "V", "V", "Rh", "Rh", "Rh", "Rh", "Rh", "Rh", "Rh", "Rh", "V", "V", "V", "V", "Rh", "Rh", "Rh", "Rh", "Rh", "Rh", "Rh", "Rh", "Rh", "Rh", "Rh", "Rh", "V", "V", "V", "V", "Rh", "Rh", "Rh", "Rh"], "cartesian_positions_angstrom": [[3.782, 3.177, -11.664], [1.891, 5.06, -11.636], [5.67, 5.059, -11.635], [0.005, 6.958, -11.578], [3.782, 6.981, -11.568], [0.005, 3.17, -11.555], [1.905, 1.288, -11.462], [5.658, 1.288, -11.461], [3.782, 5.107, -10.003], [3.783, 1.261, -9.798], [0.007, 1.309, -9.75], [0.003, 5.066, -9.765], [1.817, 3.273, -9.613], [5.742, 3.273, -9.614], [1.765, 6.842, -9.601], [5.796, 6.841, -9.602], [3.781, 3.437, -8.766], [6.243, 5.019, -8.158], [1.317, 5.019, -8.159], [3.783, 4.833, -8.021], [3.775, 0.433, -7.956], [1.257, 0.46, -7.92], [6.298, 0.461, -7.923], [1.28, 2.108, -7.913], [6.28, 2.105, -7.911], [3.779, 2.305, -7.791], [0.005, 5.029, -7.283], [2.52, 5.009, -7.216], [5.043, 5.012, -7.213], [2.527, 0.111, -7.119], [5.029, 0.108, -7.124], [-0.001, 0.102, -7.116], [0.005, 2.437, -7.106], [2.501, 2.424, -7.008], [5.058, 2.424, -7.011], [0.005, 6.315, -6.329], [2.521, 6.31, -6.313], [5.035, 6.308, -6.302], [7.559, 3.761, -6.303], [2.495, 3.76, -6.243], [5.064, 3.758, -6.239], [0.003, 1.257, -6.129], [2.523, 1.251, -6.097], [5.038, 1.247, -6.102], [6.307, 6.304, -5.394], [3.774, 6.299, -5.385], [1.261, 6.297, -5.396], [6.306, 3.78, -5.363], [1.254, 3.778, -5.363], [3.777, 3.778, -5.35], [6.302, 1.252, -5.278], [1.256, 1.25, -5.277], [3.783, 1.249, -5.266], [6.298, 5.04, -4.477], [1.252, 5.038, -4.476], [3.777, 5.038, -4.469], [6.296, 7.547, -4.439], [6.304, 2.521, -4.439], [1.252, 7.544, -4.442], [3.775, 7.542, -4.434], [3.776, 2.521, -4.431], [1.254, 2.52, -4.439], [0.0, 0.0, -3.561], [0.0, 2.518, -3.561], [0.0, 5.036, -3.561], [2.518, 0.0, -3.561], [2.518, 2.518, -3.561], [2.518, 5.036, -3.561], [5.036, 0.0, -3.561], [5.036, 2.518, -3.561], [5.036, 5.036, -3.561], [0.0, 1.259, -2.67], [0.0, 3.777, -2.67], [0.0, 6.294, -2.67], [2.518, 1.259, -2.67], [2.518, 3.777, -2.67], [2.518, 6.294, -2.67], [5.036, 1.259, -2.67], [5.036, 3.777, -2.67], [5.036, 6.294, -2.67], [1.259, 6.294, -1.78], [1.259, 1.259, -1.78], [1.259, 3.777, -1.78], [3.777, 6.294, -1.78], [3.777, 1.259, -1.78], [3.777, 3.777, -1.78], [6.294, 6.294, -1.78], [6.294, 1.259, -1.78], [6.294, 3.777, -1.78], [1.259, 7.553, -0.89], [1.259, 2.518, -0.89], [1.259, 5.036, -0.89], [3.777, 7.553, -0.89], [3.777, 2.518, -0.89], [3.777, 5.036, -0.89], [6.294, 7.553, -0.89], [6.294, 2.518, -0.89], [6.294, 5.036, -0.89], [2.518, 5.036, 0.0], [2.518, 0.0, 0.0], [2.518, 2.518, 0.0], [5.036, 5.036, 0.0], [5.036, 0.0, 0.0], [5.036, 2.518, 0.0], [7.553, 5.036, 0.0], [7.553, 0.0, 0.0], [7.553, 2.518, 0.0], [2.518, 6.294, 0.89], [2.518, 1.259, 0.89], [2.518, 3.777, 0.89], [5.036, 6.294, 0.89], [5.036, 1.259, 0.89], [5.036, 3.777, 0.89], [7.553, 6.294, 0.89], [7.553, 1.259, 0.89], [7.553, 3.777, 0.89], [3.777, 3.777, 1.78], [3.777, 6.294, 1.78], [3.777, 1.259, 1.78], [6.294, 3.777, 1.78], [6.294, 6.294, 1.78], [6.294, 1.259, 1.78], [1.259, 3.777, 1.78], [1.259, 6.294, 1.78], [1.259, 1.259, 1.78], [3.777, 5.036, 2.67], [3.777, 7.553, 2.67], [3.777, 2.518, 2.67], [6.294, 5.036, 2.67], [6.294, 7.553, 2.67], [6.294, 2.518, 2.67], [1.259, 5.036, 2.67], [1.259, 7.553, 2.67], [1.259, 2.518, 2.67], [5.036, 2.518, 3.561], [5.036, 5.036, 3.561], [5.036, 0.0, 3.561], [7.553, 2.518, 3.561], [7.553, 5.036, 3.561], [7.553, 0.0, 3.561], [2.518, 2.518, 3.561], [2.518, 5.036, 3.561], [2.518, 0.0, 3.561], [0.005, 6.295, 4.449], [5.036, 6.295, 4.449], [2.518, 1.258, 4.451], [2.507, 3.78, 4.45], [0.008, 3.774, 4.448], [2.514, 6.292, 4.447], [5.043, 1.259, 4.449], [5.04, 3.778, 4.445], [0.009, 1.258, 4.452], [6.313, 6.291, 5.329], [3.764, 1.259, 5.331], [6.314, 3.775, 5.329], [3.76, 3.777, 5.326], [3.757, 6.294, 5.325], [6.318, 1.26, 5.333], [1.26, 6.302, 5.359], [1.265, 1.259, 5.363], [1.256, 3.778, 5.367], [6.315, 5.032, 6.21], [3.754, 5.041, 6.207], [6.311, 7.552, 6.208], [6.315, 2.519, 6.21], [3.758, 2.518, 6.209], [3.756, -0.006, 6.208], [1.259, 5.043, 6.267], [1.256, 2.516, 6.269], [1.26, 7.554, 6.271], [5.034, 7.546, 7.03], [5.034, 2.514, 7.03], [5.038, 5.034, 7.026], [2.516, 5.03, 7.171], [2.52, 2.516, 7.163], [7.55, 5.045, 7.168], [7.547, 2.518, 7.166], [2.522, 7.555, 7.17], [7.55, -0.009, 7.165], [5.036, 1.252, 7.869], [5.036, 3.777, 7.862], [5.039, 6.288, 7.874], [7.533, 3.786, 8.068], [2.544, 3.777, 8.076], [2.543, 1.256, 8.073], [7.54, 1.251, 8.071], [7.533, 6.294, 8.096], [2.544, 6.295, 8.088], [3.881, 1.258, 8.866], [6.19, 3.782, 8.857], [3.885, 3.777, 8.86], [6.196, 1.26, 8.859], [6.198, 6.298, 8.877], [3.878, 6.29, 8.869], [1.26, 3.776, 9.008], [1.266, 1.262, 9.015], [1.262, 6.3, 9.055], [4.257, 2.521, 9.639], [5.832, 2.519, 9.642], [5.852, 5.041, 9.68], [4.222, 5.038, 9.679], [5.851, 7.555, 9.684], [4.215, 7.542, 9.68], [1.258, 2.521, 9.808], [1.26, 4.988, 9.922], [1.261, 0.05, 9.934], [7.03, 4.509, 11.342], [3.05, 4.507, 11.344], [7.039, 0.484, 11.351], [3.038, 0.485, 11.352], [5.036, 6.274, 11.487], [1.261, 6.273, 11.507], [5.04, 2.495, 11.54], [1.26, 2.491, 11.69], [5.038, 4.358, 13.188], [5.038, 0.624, 13.186], [6.909, 6.268, 13.315], [6.932, 2.493, 13.321], [3.163, 6.269, 13.316], [3.139, 2.493, 13.319], [1.261, 4.383, 13.373], [1.26, 0.6, 13.389], [1.264, 2.491, 15.199], [1.265, 6.27, 15.252], [5.042, 2.498, 15.239], [5.041, 6.265, 15.253], [3.184, 4.387, 15.193], [3.195, 0.6, 15.194], [6.889, 4.388, 15.193], [6.879, 0.598, 15.194], [3.154, 2.496, 17.101], [3.149, 6.27, 17.091], [6.924, 2.496, 17.102], [6.928, 6.27, 17.092], [1.263, 4.384, 17.092], [1.263, 0.604, 17.078], [5.039, 4.389, 17.103], [5.039, 0.602, 17.11], [1.267, 2.496, 18.915], [1.265, 6.265, 18.932], [5.042, 2.476, 18.976], [5.043, 6.279, 18.946], [3.144, 4.417, 19.004], [3.123, 0.572, 18.99], [6.93, 4.416, 19.005], [6.953, 0.573, 18.991]]}, "structure_relaxed_in_r2scan": {"lattice_angstrom": [[7.553, 0.0, 0.0], [0.0, 7.553, 0.0], [1.262, -2.598, 32.484]], "species": ["Rh", "Rh", "Rh", "Rh", "Rh", "Rh", "Rh", "Rh", "V", "V", "V", "V", "Rh", "Rh", "Rh", "Rh", "C", "C", "C", "C", "C", "C", "C", "C", "C", "C", "C", "C", "C", "C", "C", "C", "C", "C", "C", "C", "C", "C", "C", "C", "C", "C", "C", "C", "C", "C", "C", "C", "C", "C", "C", "C", "C", "C", "C", "C", "C", "C", "C", "C", "C", "C", "C", "C", "C", "C", "C", "C", "C", "C", "C", "C", "C", "C", "C", "C", "C", "C", "C", "C", "C", "C", "C", "C", "C", "C", "C", "C", "C", "C", "C", "C", "C", "C", "C", "C", "C", "C", "C", "C", "C", "C", "C", "C", "C", "C", "C", "C", "C", "C", "C", "C", "C", "C", "C", "C", "C", "C", "C", "C", "C", "C", "C", "C", "C", "C", "C", "C", "C", "C", "C", "C", "C", "C", "C", "C", "C", "C", "C", "C", "C", "C", "C", "C", "C", "C", "C", "C", "C", "C", "C", "C", "C", "C", "C", "C", "C", "C", "C", "C", "C", "C", "C", "C", "C", "C", "C", "C", "C", "C", "C", "C", "C", "C", "C", "C", "C", "C", "C", "C", "C", "C", "C", "C", "C", "C", "C", "C", "C", "C", "C", "C", "C", "C", "C", "C", "C", "C", "C", "C", "C", "C", "C", "C", "C", "C", "Rh", "Rh", "Rh", "Rh", "V", "V", "V", "V", "Rh", "Rh", "Rh", "Rh", "Rh", "Rh", "Rh", "Rh", "V", "V", "V", "V", "Rh", "Rh", "Rh", "Rh", "Rh", "Rh", "Rh", "Rh", "Rh", "Rh", "Rh", "Rh", "V", "V", "V", "V", "Rh", "Rh", "Rh", "Rh"], "cartesian_positions_angstrom": [[3.776, 3.232, -11.656], [1.877, 5.094, -11.648], [5.674, 5.094, -11.649], [-0.001, 6.998, -11.563], [3.776, 7.019, -11.631], [-0.001, 3.174, -11.563], [1.916, 1.32, -11.444], [5.635, 1.32, -11.444], [3.776, 5.211, -9.981], [3.775, 1.297, -9.73], [-0.001, 1.35, -9.772], [-0.001, 5.096, -9.801], [1.772, 3.313, -9.621], [5.778, 3.313, -9.622], [1.747, 6.831, -9.58], [5.805, 6.83, -9.58], [3.775, 3.525, -8.798], [6.242, 5.042, -8.152], [1.305, 5.042, -8.15], [3.775, 4.895, -8.004], [3.775, 0.267, -7.99], [1.257, 0.446, -7.928], [6.293, 0.446, -7.927], [1.274, 2.117, -7.917], [6.274, 2.117, -7.917], [3.776, 2.422, -7.843], [-0.004, 5.041, -7.286], [2.507, 5.022, -7.205], [5.043, 5.02, -7.203], [2.53, 0.089, -7.126], [5.02, 0.09, -7.125], [-0.001, 0.11, -7.116], [-0.002, 2.446, -7.114], [2.51, 2.438, -7.043], [5.041, 2.44, -7.04], [0.004, 6.326, -6.326], [2.512, 6.31, -6.294], [5.035, 6.31, -6.294], [7.555, 3.766, -6.311], [2.492, 3.763, -6.247], [5.06, 3.763, -6.243], [-0.004, 1.271, -6.132], [2.54, 1.258, -6.121], [5.013, 1.26, -6.119], [6.299, 6.295, -5.399], [3.774, 6.3, -5.383], [1.255, 6.3, -5.389], [6.308, 3.782, -5.37], [1.247, 3.778, -5.369], [3.774, 3.777, -5.357], [6.289, 1.253, -5.282], [1.26, 1.257, -5.288], [3.776, 1.254, -5.266], [6.302, 5.041, -4.475], [1.252, 5.038, -4.475], [3.776, 5.039, -4.47], [6.297, 7.539, -4.447], [6.297, 2.527, -4.441], [1.255, 7.548, -4.445], [3.777, 7.542, -4.436], [3.777, 2.528, -4.431], [1.257, 2.525, -4.439], [0.0, 0.0, -3.561], [0.0, 2.518, -3.561], [0.0, 5.036, -3.561], [2.518, 0.0, -3.561], [2.518, 2.518, -3.561], [2.518, 5.036, -3.561], [5.036, 0.0, -3.561], [5.036, 2.518, -3.561], [5.036, 5.036, -3.561], [0.0, 1.259, -2.67], [0.0, 3.777, -2.67], [0.0, 6.294, -2.67], [2.518, 1.259, -2.67], [2.518, 3.777, -2.67], [2.518, 6.294, -2.67], [5.036, 1.259, -2.67], [5.036, 3.777, -2.67], [5.036, 6.294, -2.67], [1.259, 6.294, -1.78], [1.259, 1.259, -1.78], [1.259, 3.777, -1.78], [3.777, 6.294, -1.78], [3.777, 1.259, -1.78], [3.777, 3.777, -1.78], [6.294, 6.294, -1.78], [6.294, 1.259, -1.78], [6.294, 3.777, -1.78], [1.259, 7.553, -0.89], [1.259, 2.518, -0.89], [1.259, 5.036, -0.89], [3.777, 7.553, -0.89], [3.777, 2.518, -0.89], [3.777, 5.036, -0.89], [6.294, 7.553, -0.89], [6.294, 2.518, -0.89], [6.294, 5.036, -0.89], [2.518, 5.036, 0.0], [2.518, 0.0, 0.0], [2.518, 2.518, 0.0], [5.036, 5.036, 0.0], [5.036, 0.0, 0.0], [5.036, 2.518, 0.0], [7.553, 5.036, 0.0], [7.553, 0.0, 0.0], [7.553, 2.518, 0.0], [2.518, 6.294, 0.89], [2.518, 1.259, 0.89], [2.518, 3.777, 0.89], [5.036, 6.294, 0.89], [5.036, 1.259, 0.89], [5.036, 3.777, 0.89], [7.553, 6.294, 0.89], [7.553, 1.259, 0.89], [7.553, 3.777, 0.89], [3.777, 3.777, 1.78], [3.777, 6.294, 1.78], [3.777, 1.259, 1.78], [6.294, 3.777, 1.78], [6.294, 6.294, 1.78], [6.294, 1.259, 1.78], [1.259, 3.777, 1.78], [1.259, 6.294, 1.78], [1.259, 1.259, 1.78], [3.777, 5.036, 2.67], [3.777, 7.553, 2.67], [3.777, 2.518, 2.67], [6.294, 5.036, 2.67], [6.294, 7.553, 2.67], [6.294, 2.518, 2.67], [1.259, 5.036, 2.67], [1.259, 7.553, 2.67], [1.259, 2.518, 2.67], [5.036, 2.518, 3.561], [5.036, 5.036, 3.561], [5.036, 0.0, 3.561], [7.553, 2.518, 3.561], [7.553, 5.036, 3.561], [7.553, 0.0, 3.561], [2.518, 2.518, 3.561], [2.518, 5.036, 3.561], [2.518, 0.0, 3.561], [0.006, 6.294, 4.452], [5.037, 6.294, 4.447], [2.51, 1.26, 4.451], [2.508, 3.775, 4.452], [0.008, 3.777, 4.453], [2.511, 6.295, 4.452], [5.038, 1.258, 4.447], [5.036, 3.778, 4.448], [0.005, 1.259, 4.45], [6.31, 6.297, 5.33], [3.761, 1.254, 5.326], [6.312, 3.773, 5.33], [3.758, 3.778, 5.326], [3.761, 6.292, 5.328], [6.311, 1.257, 5.331], [1.259, 6.301, 5.368], [1.258, 1.258, 5.363], [1.259, 3.776, 5.37], [6.309, 5.038, 6.21], [3.756, 5.036, 6.21], [6.312, 7.55, 6.215], [6.314, 2.516, 6.212], [3.759, 2.516, 6.203], [3.758, -0.004, 6.211], [1.257, 5.04, 6.272], [1.258, 2.514, 6.272], [1.255, 7.558, 6.279], [5.035, 7.552, 7.036], [5.034, 2.517, 7.031], [5.032, 5.036, 7.034], [2.519, 5.035, 7.17], [2.526, 2.52, 7.165], [7.548, 5.036, 7.17], [7.548, 2.519, 7.172], [2.52, 7.549, 7.173], [7.547, -0.005, 7.178], [5.035, 1.257, 7.874], [5.036, 3.778, 7.872], [5.035, 6.293, 7.878], [7.523, 3.781, 8.076], [2.547, 3.779, 8.074], [2.549, 1.258, 8.071], [7.526, 1.256, 8.076], [7.53, 6.29, 8.094], [2.539, 6.291, 8.091], [3.883, 1.26, 8.87], [6.186, 3.776, 8.87], [3.884, 3.776, 8.868], [6.189, 1.257, 8.868], [6.199, 6.296, 8.867], [3.87, 6.296, 8.866], [1.259, 3.769, 9.003], [1.262, 1.265, 9.003], [1.26, 6.292, 9.057], [4.253, 2.518, 9.675], [5.814, 2.516, 9.672], [5.866, 5.047, 9.676], [4.208, 5.046, 9.674], [5.865, 7.543, 9.678], [4.21, 7.544, 9.676], [1.262, 2.517, 9.821], [1.259, 4.992, 9.921], [1.26, 0.04, 9.921], [7.064, 4.52, 11.304], [3.009, 4.52, 11.303], [7.064, 0.5, 11.31], [3.01, 0.501, 11.309], [5.038, 6.286, 11.503], [1.26, 6.288, 11.567], [5.038, 2.509, 11.601], [1.261, 2.508, 11.704], [5.037, 4.37, 13.16], [5.037, 0.649, 13.162], [6.9, 6.285, 13.279], [6.93, 2.509, 13.361], [3.174, 6.285, 13.279], [3.144, 2.509, 13.362], [1.261, 4.383, 13.376], [1.261, 0.63, 13.379], [1.261, 2.501, 15.207], [1.261, 6.286, 15.274], [5.038, 2.505, 15.249], [5.038, 6.276, 15.299], [3.201, 4.418, 15.195], [3.198, 0.598, 15.196], [6.874, 4.418, 15.195], [6.877, 0.598, 15.196], [3.158, 2.508, 17.124], [3.142, 6.282, 17.088], [6.917, 2.508, 17.124], [6.932, 6.282, 17.087], [1.261, 4.395, 17.097], [1.261, 0.612, 17.089], [5.037, 4.408, 17.122], [5.037, 0.608, 17.115], [1.261, 2.52, 18.898], [1.261, 6.272, 18.934], [5.038, 2.495, 19.025], [5.038, 6.293, 18.962], [3.125, 4.447, 19.016], [3.123, 0.568, 19.014], [6.95, 4.448, 19.016], [6.952, 0.567, 19.014]]}}, {"contact_face": "(100)", "contact_strains_percent": [5.5, 5.5], "area_angstrom2": 31.7, "formula": "C87Rh26V10", "electron_barrier_eV": 4.27, "hole_barrier_eV": 1.02, "interface_energy_J_per_m2": 3.74, "k_mesh": [6, 6, 1], "largest_force_eV_per_angstrom": 0.305, "relaxation_settled": true, "thickest_mixed_layer_angstrom": 0.0, "contact_atoms": 36, "contact_atoms_over_3.6_angstrom_from_the_semiconductors": 24, "structure_from_the_learned_potential": {"lattice_angstrom": [[2.518, 5.035, 0.0], [-5.035, 2.518, 0.0], [0.521, -3.369, 31.857]], "species": ["Rh", "Rh", "Rh", "Rh", "V", "V", "Rh", "Rh", "C", "C", "C", "C", "C", "C", "C", "C", "C", "C", "C", "C", "C", "C", "C", "C", "C", "C", "C", "C", "C", "C", "C", "C", "C", "C", "C", "C", "C", "C", "C", "C", "C", "C", "C", "C", "C", "C", "C", "C", "C", "C", "C", "C", "C", "C", "C", "C", "C", "C", "C", "C", "C", "C", "C", "C", "C", "C", "C", "C", "C", "C", "C", "C", "C", "C", "C", "C", "C", "C", "C", "C", "C", "C", "C", "C", "C", "C", "C", "C", "C", "C", "C", "C", "C", "C", "C", "Rh", "Rh", "V", "V", "Rh", "Rh", "Rh", "Rh", "V", "V", "Rh", "Rh", "Rh", "Rh", "Rh", "Rh", "V", "V", "Rh", "Rh", "Rh", "Rh", "Rh", "Rh", "V", "V", "Rh", "Rh"], "cartesian_positions_angstrom": [[-2.961, 5.071, -10.92], [-0.45, 3.838, -10.895], [-1.732, 1.371, -10.558], [-4.354, 2.615, -10.399], [-2.283, 2.987, -8.907], [1.159, 4.692, -8.759], [-1.273, 5.396, -8.74], [0.889, 2.413, -8.626], [-4.216, 2.406, -8.304], [-2.564, 5.03, -7.172], [0.034, 5.044, -7.116], [2.503, 5.021, -7.122], [-2.018, 2.501, -7.023], [-0.403, 2.516, -7.015], [-2.543, 6.276, -6.273], [-2.459, 3.79, -6.269], [-2.444, 1.248, -6.24], [-0.059, 3.792, -6.227], [-0.05, 1.236, -6.231], [-3.772, 3.769, -5.387], [-1.247, 6.308, -5.366], [1.245, 3.761, -5.354], [-1.262, 3.831, -5.295], [-1.248, 1.207, -5.285], [-3.776, 2.524, -4.471], [-3.772, 5.028, -4.47], [-1.258, 2.515, -4.439], [-1.26, 5.056, -4.439], [1.257, 5.011, -4.433], [0.0, 5.036, -3.561], [-2.518, 2.518, -3.561], [-2.518, 5.036, -3.561], [0.0, 0.0, -3.561], [0.0, 2.518, -3.561], [0.0, 6.294, -2.67], [-2.518, 3.777, -2.67], [-2.518, 6.294, -2.67], [0.0, 1.259, -2.67], [0.0, 3.777, -2.67], [1.259, 3.777, -1.78], [-1.259, 1.259, -1.78], [-1.259, 3.777, -1.78], [-1.259, 6.294, -1.78], [-3.777, 3.777, -1.78], [1.259, 5.036, -0.89], [-1.259, 2.518, -0.89], [-1.259, 5.036, -0.89], [-3.777, 2.518, -0.89], [1.259, 2.518, -0.89], [-2.518, 5.036, 0.0], [0.0, 0.0, 0.0], [0.0, 2.518, 0.0], [0.0, 5.036, 0.0], [-2.518, 2.518, 0.0], [-2.518, 6.294, 0.89], [0.0, 1.259, 0.89], [0.0, 3.777, 0.89], [-2.518, 1.259, 0.89], [-2.518, 3.777, 0.89], [-1.259, 3.777, 1.78], [-1.259, 6.294, 1.78], [-3.777, 3.777, 1.78], [1.259, 3.777, 1.78], [-1.259, 1.259, 1.78], [-1.259, 5.036, 2.67], [-3.777, 2.518, 2.67], [1.259, 2.518, 2.67], [1.259, 5.036, 2.67], [-1.259, 2.518, 2.67], [0.0, 2.518, 3.561], [0.0, 5.036, 3.561], [-2.518, 2.518, 3.561], [-2.518, 5.036, 3.561], [0.0, 0.0, 3.561], [-2.543, 3.784, 4.439], [-2.498, 6.291, 4.449], [-0.004, 3.777, 4.438], [-0.013, 1.263, 4.474], [-2.514, 1.255, 4.48], [-1.31, 3.77, 5.286], [1.312, 3.781, 5.299], [-3.797, 3.795, 5.36], [-1.251, 6.28, 5.368], [-1.268, 1.255, 5.387], [-1.281, 2.57, 6.241], [1.273, 2.579, 6.24], [-1.271, 4.964, 6.248], [1.273, 4.983, 6.27], [-3.797, 2.543, 6.274], [-0.004, 2.926, 7.026], [-0.013, 4.546, 7.029], [-2.504, 4.99, 7.126], [-2.534, 2.52, 7.12], [-0.008, 0.03, 7.18], [-2.612, 1.705, 8.318], [-0.13, 1.627, 8.647], [-2.138, 6.308, 8.736], [-2.882, 3.833, 8.743], [0.522, 4.844, 8.888], [-2.431, 1.819, 10.459], [-1.157, 4.235, 10.456], [1.3, 2.957, 10.729], [0.036, 0.447, 11.034], [0.534, 4.81, 12.412], [-2.946, 3.682, 12.425], [-0.706, 2.558, 12.411], [-1.697, 5.924, 12.386], [-2.464, 1.716, 14.19], [1.32, 2.993, 14.143], [0.064, 0.461, 13.921], [-1.208, 4.245, 14.431], [0.901, 4.946, 15.925], [-3.302, 3.548, 15.925], [-0.51, 2.148, 15.919], [-1.895, 6.347, 15.931], [-2.457, 1.74, 17.717], [1.313, 2.984, 17.637], [0.048, 0.48, 17.937], [-1.196, 4.246, 17.414], [0.505, 4.844, 19.438], [-2.909, 3.642, 19.416], [-0.558, 2.615, 19.455], [-1.846, 5.896, 19.434]]}, "structure_relaxed_in_r2scan": {"lattice_angstrom": [[2.518, 5.035, 0.0], [-5.035, 2.518, 0.0], [0.531, -3.391, 31.8]], "species": ["Rh", "Rh", "Rh", "Rh", "V", "V", "Rh", "Rh", "C", "C", "C", "C", "C", "C", "C", "C", "C", "C", "C", "C", "C", "C", "C", "C", "C", "C", "C", "C", "C", "C", "C", "C", "C", "C", "C", "C", "C", "C", "C", "C", "C", "C", "C", "C", "C", "C", "C", "C", "C", "C", "C", "C", "C", "C", "C", "C", "C", "C", "C", "C", "C", "C", "C", "C", "C", "C", "C", "C", "C", "C", "C", "C", "C", "C", "C", "C", "C", "C", "C", "C", "C", "C", "C", "C", "C", "C", "C", "C", "C", "C", "C", "C", "C", "C", "C", "Rh", "Rh", "V", "V", "Rh", "Rh", "Rh", "Rh", "V", "V", "Rh", "Rh", "Rh", "Rh", "Rh", "Rh", "V", "V", "Rh", "Rh", "Rh", "Rh", "Rh", "Rh", "V", "V", "Rh", "Rh"], "cartesian_positions_angstrom": [[-2.922, 5.062, -10.975], [-0.373, 3.937, -10.958], [-1.71, 1.47, -10.494], [-4.376, 2.674, -10.308], [-2.24, 3.009, -8.905], [1.119, 4.599, -8.822], [-1.293, 5.39, -8.765], [0.893, 2.434, -8.631], [-4.334, 2.344, -8.298], [-2.567, 5.035, -7.161], [0.066, 5.035, -7.112], [2.507, 5.019, -7.083], [-2.032, 2.508, -7.016], [-0.409, 2.523, -7.017], [-2.544, 6.272, -6.258], [-2.462, 3.797, -6.263], [-2.443, 1.245, -6.249], [-0.051, 3.79, -6.224], [-0.054, 1.244, -6.233], [-3.77, 3.768, -5.393], [-1.246, 6.31, -5.37], [1.243, 3.756, -5.346], [-1.258, 3.836, -5.292], [-1.249, 1.21, -5.284], [-3.775, 2.524, -4.473], [-3.775, 5.023, -4.47], [-1.259, 2.517, -4.438], [-1.258, 5.062, -4.439], [1.255, 5.012, -4.429], [0.0, 5.036, -3.561], [-2.518, 2.518, -3.561], [-2.518, 5.036, -3.561], [0.0, 0.0, -3.561], [0.0, 2.518, -3.561], [0.0, 6.294, -2.67], [-2.518, 3.777, -2.67], [-2.518, 6.294, -2.67], [0.0, 1.259, -2.67], [0.0, 3.777, -2.67], [1.259, 3.777, -1.78], [-1.259, 1.259, -1.78], [-1.259, 3.777, -1.78], [-1.259, 6.294, -1.78], [-3.777, 3.777, -1.78], [1.259, 5.036, -0.89], [-1.259, 2.518, -0.89], [-1.259, 5.036, -0.89], [-3.777, 2.518, -0.89], [1.259, 2.518, -0.89], [-2.518, 5.036, 0.0], [0.0, 0.0, 0.0], [0.0, 2.518, 0.0], [0.0, 5.036, 0.0], [-2.518, 2.518, 0.0], [-2.518, 6.294, 0.89], [0.0, 1.259, 0.89], [0.0, 3.777, 0.89], [-2.518, 1.259, 0.89], [-2.518, 3.777, 0.89], [-1.259, 3.777, 1.78], [-1.259, 6.294, 1.78], [-3.777, 3.777, 1.78], [1.259, 3.777, 1.78], [-1.259, 1.259, 1.78], [-1.259, 5.036, 2.67], [-3.777, 2.518, 2.67], [1.259, 2.518, 2.67], [1.259, 5.036, 2.67], [-1.259, 2.518, 2.67], [0.0, 2.518, 3.561], [0.0, 5.036, 3.561], [-2.518, 2.518, 3.561], [-2.518, 5.036, 3.561], [0.0, 0.0, 3.561], [-2.545, 3.78, 4.428], [-2.495, 6.293, 4.44], [-0.004, 3.777, 4.434], [-0.008, 1.257, 4.469], [-2.51, 1.258, 4.479], [-1.311, 3.774, 5.283], [1.311, 3.782, 5.292], [-3.796, 3.791, 5.352], [-1.247, 6.279, 5.367], [-1.26, 1.26, 5.39], [-1.275, 2.576, 6.23], [1.276, 2.573, 6.226], [-1.27, 4.966, 6.249], [1.278, 4.986, 6.26], [-3.796, 2.54, 6.261], [0.004, 2.918, 7.018], [-0.008, 4.543, 7.009], [-2.514, 4.966, 7.114], [-2.529, 2.526, 7.083], [0.0, 0.046, 7.159], [-2.657, 1.796, 8.298], [-0.14, 1.63, 8.652], [-2.147, 6.344, 8.762], [-2.969, 3.895, 8.797], [0.508, 4.827, 8.875], [-2.436, 1.862, 10.375], [-1.112, 4.225, 10.401], [1.315, 2.894, 10.742], [-0.029, 0.433, 11.081], [0.512, 4.832, 12.43], [-2.942, 3.668, 12.428], [-0.738, 2.61, 12.398], [-1.67, 5.922, 12.362], [-2.438, 1.661, 14.162], [1.319, 3.053, 14.108], [0.079, 0.471, 13.849], [-1.235, 4.257, 14.483], [0.875, 4.947, 15.912], [-3.256, 3.58, 15.901], [-0.497, 2.104, 15.884], [-1.89, 6.434, 15.905], [-2.452, 1.795, 17.749], [1.346, 2.932, 17.569], [0.036, 0.489, 17.943], [-1.157, 4.277, 17.281], [0.571, 4.837, 19.37], [-2.892, 3.686, 19.376], [-0.533, 2.719, 19.424], [-1.836, 5.856, 19.396]]}}], "notes_on_the_results": {"notes": ["the search could add or remove atoms at the chemical potentials given, as if from a reservoir, and the interface energy includes what that gained; had the two crystals been their only source, with pure elements left over, the same cells would give 4.26 J/m², or less if those elements reacted in turn"]}, "run_times": ["structure search with the learned potential PET-MAD, 4 runs (104 to 246 atoms): 638 to 2,003 s each on 16 vCPUs (AMD EPYC).", "r²SCAN relaxation in our DFT code, 2 runs (123 to 246 atoms): 182 to 706 s each on 16 vCPUs (AMD EPYC, Intel Xeon).", "r²SCAN single point in our DFT code (246 atoms): 2,023 s on 16 vCPUs (AMD EPYC).", "r²SCAN single point in our DFT code (123 atoms): 124 s on 16 vCPUs (AMD EPYC)."]}